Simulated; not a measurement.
{"formula": "C16H14Br2N2", "space_group": "P2_1/c", "property": "spin–orbit splittings at the band edges", "method": {"name": "r²SCAN with spin–orbit coupling", "program": "dft", "known_error": "In our tests on 11 semiconductors with no atom heavier than tellurium, r²SCAN's split-off energies were typically 5% under the measured ones (in Carrier and Wei, arXiv:cond-mat/0403409), while its gaps are usually too narrow, and its spin splittings have had only one test against measurement (Sakano et al., arXiv:1205.3005)."}, "notes": ["The bands, and so the gap, were made self-consistent with spin–orbit coupling, with no atom moved.", "The crystal has an inversion, which with time reversal keeps every level twofold, so no band's spins are split.", "Coordinates of k are in the reciprocal axes of the conventional cell.", "The remaining notes are on the crystal's structure and ground state.", "In a crystal of molecules, the gap in r²SCAN+rVV10 was typically 35 to 45% narrower than by G₀W₀ in our tests."], "values": {"r²SCAN_gap_without_the_coupling_eV": 3.27, "r²SCAN_gap_with_the_coupling_eV": 3.27, "valence_top_at": "Γ", "conduction_bottom_at": "near k = (0.5, 0.33, 0)", "valence_spin_splitting_meV": 0, "valence_spin_splitting_coefficient_α_eV_Å": 0, "conduction_spin_splitting_meV": 0, "conduction_spin_splitting_coefficient_α_eV_Å": 0}, "structure": {"cell": {"a": 13.656, "b": 7.329, "c": 7.119, "beta": 96.64}, "sites": [["C", "4e", 0.0265, 0.0804, 0.4602], ["C", "4e", 0.1612, 0.0689, 0.2898], ["C", "4e", 0.1709, 0.5435, 0.4587], ["C", "4e", 0.2152, 0.0338, 0.1276], ["C", "4e", 0.2259, 0.5757, 0.3101], ["C", "4e", 0.3143, 0.0849, 0.1411], ["C", "4e", 0.3248, 0.5255, 0.3294], ["C", "4e", 0.3694, 0.0583, 0.9918], ["H", "4e", 0.0275, 0.6875, 0.0843], ["H", "4e", 0.0797, 0.1395, 0.5712], ["H", "4e", 0.0928, 0.5754, 0.4433], ["H", "4e", 0.2039, 0.1388, 0.4094], ["H", "4e", 0.193, 0.6392, 0.1806], ["H", "4e", 0.3486, 0.1471, 0.2703], ["H", "4e", 0.4454, 0.1024, 1.0024], ["N", "4e", 0.0713, 0.026, 0.2942], ["Br", "4e", 0.4016, 0.5724, 0.1284]], "relaxed_in": "r²SCAN+rVV10", "starting_structure": "a measured one from the Crystallography Open Database"}, "ground_state": {"method": "r²SCAN+rVV10", "program": "dft", "energy_above_hull_meV_per_atom": 291, "magnetic_order": "none"}, "notes_on_the_results": {"notes": ["Without the coupling, neither edge is a threefold level that lies clear of the other bands, so no split-off energy is given."]}, "run_times": {"this_property": ["r²SCAN single point, 2 runs (68 atoms): 7 s (18 k-points) and 16 s (60 k-points) on 16 vCPUs (AMD EPYC).", "r²SCAN single point with band energies, 2 runs (68 atoms, 18 k-points): 8 s (bands at 14 k-points) and 18 s (bands at 43 k-points) on 16 vCPUs (AMD EPYC).", "r²SCAN+SOC single point with band energies (68 atoms, 18 k-points, with a search for the band edges over many further k-points): 30 s on 16 vCPUs (AMD EPYC).", "Together these used 21 vCPU-minutes."]}}